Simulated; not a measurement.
{"formula": "BiSAt", "space_group": "P2_1/m", "property": "spin–orbit splittings at the band edges", "method": {"name": "r²SCAN with spin–orbit coupling", "program": "dft", "known_error": "In our tests on 11 semiconductors with no atom heavier than tellurium, r²SCAN's split-off energies were typically 5% under the measured ones (in Carrier and Wei, arXiv:cond-mat/0403409), while its gaps are usually too narrow, and its spin splittings have had only one test against measurement (Sakano et al., arXiv:1205.3005)."}, "notes": ["The bands, and so the gap, were made self-consistent with spin–orbit coupling, with no atom moved.", "The crystal has an inversion, which with time reversal keeps every level twofold, so no band's spins are split.", "Coordinates of k are in the reciprocal axes of the conventional cell.", "The remaining notes are on the crystal's structure and ground state.", "Nearly all the compounds of At from which the hull is built are copies of like elements' compounds, so a missing competing phase is likelier than usual.", "Spin–orbit coupling, left out unless a result names it, is strong in At. In our r²SCAN tests it raised four astatides' formation energies by 0.2 eV per At atom, lowered KAtF₄'s by as much, and narrowed the astatides' gaps by up to 0.9 eV.", "The ground state's two gaps alone don't show whether spin–orbit coupling has inverted the bands.", "Without spin–orbit coupling, the gap in r²SCAN+rVV10 of a compound of Pb, Bi or Po can be far wider than the real one, as it is in PbTe and Bi₂Te₃.", "With spin–orbit coupling a gap in r²SCAN+rVV10 is usually too narrow, unless the bands are inverted, so it needn't be nearer the real one than the gap without."], "caution": "Some of these results are doubtful; see the notes after them.", "values": {"r²SCAN_gap_without_the_coupling_eV": 1.61, "r²SCAN_gap_with_the_coupling_eV": 0.21, "valence_top_at": "zone-boundary point k = (0.5, 0, 0)", "conduction_bottom_at": "zone-boundary point k = (0, 0, 0.5)", "valence_spin_splitting_meV": 0, "valence_spin_splitting_coefficient_α_eV_Å": 0, "conduction_spin_splitting_meV": 0, "conduction_spin_splitting_coefficient_α_eV_Å": 0}, "structure": {"cell": {"a": 7.373, "b": 4.192, "c": 7.06, "beta": 95.75}, "sites": [["Bi", "2e", 0.2211, 0.25, 0.0113], ["S", "2e", 0.9058, 0.25, 0.7892], ["At", "2e", 0.6223, 0.25, 0.2951]], "relaxed_in": "r²SCAN+rVV10", "starting_structure": "a guess, made by putting other elements into another crystal's structure, with its cell estimated from like compounds, by learned potentials and a fit to DFT's volumes"}, "ground_state": {"method": "r²SCAN+rVV10", "program": "dft", "energy_above_hull_meV_per_atom": 25, "magnetic_order": "none"}, "notes_on_the_results": {"notes": ["In so narrow a gap the coupling may have inverted the bands, which this calculation doesn't check.", "Without the coupling, neither edge is a threefold level that lies clear of the other bands, so no split-off energy is given.", "The remaining notes are on the crystal's structure and ground state.", "The crystal lies 25 meV per atom above another structure of this formula, one built by analogy with a form of BiSI, in space group Pnma."]}, "run_times": {"this_property": ["r²SCAN single point, 2 runs (6 atoms): 8 s (48 k-points) and 26 s (180 k-points) on 4 vCPUs (Intel Xeon).", "r²SCAN single point with band energies, 3 runs (6 atoms, 48 k-points): from 9 s (bands at 15 k-points) to 34 s (bands at 115 k-points) on 4 vCPUs (Intel Xeon), summing to 54 s.", "r²SCAN+SOC single point with band energies (6 atoms, 48 k-points, with a search for the band edges over many further k-points): 2.2 min on 16 vCPUs (Intel Xeon).", "Together these used 42 vCPU-minutes."]}}